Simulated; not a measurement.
{"formula": "K3CeSn2Se6", "space_group": "C2/m", "property": "orbital make-up of the electronic states", "method": {"name": "r²SCAN+rVV10, with Löwdin's projections of the states", "program": "our DFT code", "known_error": "In our tests on 61 crystals, our DFT code and VASP agreed within 0.05 eV on a centre and 1 point on a share nine times in ten, but another choice of orbitals often changes a share by 10 to 60% of itself, and typically moves a centre by 0.1 eV, or by 0.3 for an early metal's d and 0.7 for a metal's p."}, "notes": ["Our DFT code projects the states on free atoms' orbitals, made orthogonal by Löwdin's method, and our own script averages over energy, so counts and shares are approximate.", "A shell's centre is the mean energy of the middle 80% of its filled states, over all its element's atoms, and its marks are the means around their 10% and 90% points. Its count includes its share of the bonds, so a formally empty shell has one too.", "Densities of states are of both spins, and are converged to about 5%, except beside narrow peaks and in dips. Those at the Fermi level are averaged over about 0.1 eV, so beside a steep edge they take in its tail.", "The empty d shell of K isn't projected on, though those of Ca, Sr and Ba are. So the other atoms' figures take in part of that weight, and can read up to about a fifth higher than they would beside one of those three.", "The rest of the states lies in shells that aren't named, such as most elements' outer s, or in no orbital, as between the atoms. Most metals' empty p shells aren't projected on, so their neighbours' counts and shares take in part of that weight.", "The d shell of Ce is wide enough to take in part of the neighbours' states, so its weight in the filled states and at the Fermi level can be too high.", "These states are calculated without spin–orbit coupling, which would split Ce 4f, Se 4p and Sn 5p.", "The remaining notes are on the crystal's structure and ground state.", "r²SCAN leaves the 4f electron of trivalent Ce at the Fermi level, which can make an insulator a metal. A partly filled 4f shell has several states in r²SCAN, and a calculation can end in one that is up to 0.1 eV per atom above the lowest."], "values": {"filled_shells": {"K 3p": {"electrons_per_atom": 6.0, "centre_eV": -14.02, "lower_mark_eV": -14.2, "upper_mark_eV": -13.8}, "Ce 5d": {"electrons_per_atom": 2.1, "centre_eV": null, "lower_mark_eV": null, "upper_mark_eV": -0.5}, "Ce 4f": {"electrons_per_atom": 1.0, "centre_eV": -1.12, "lower_mark_eV": -2.1, "upper_mark_eV": -0.1}, "Sn 5s": {"electrons_per_atom": 1.7, "centre_eV": -5.71, "lower_mark_eV": -9.1, "upper_mark_eV": -0.2}, "Sn 5p": {"electrons_per_atom": 1.8, "centre_eV": null, "lower_mark_eV": null, "upper_mark_eV": -2.4}, "Se 4p": {"electrons_per_atom": 4.7, "centre_eV": -2.3, "lower_mark_eV": -4.2, "upper_mark_eV": -1.3}}, "states_at_the_fermi_level_per_eV_per_atom": 0.56, "mean_states_per_eV_per_atom_in_ranges_from_the_fermi_level": {"−1.5 to 0 eV": 0.42, "−0.3 to 0 eV": 0.48, "0 to 0.3 eV": 0.27, "0 to 1.5 eV": 0.83}, "shares_at_the_fermi_level_percent": {"Se 4p": 42, "Ce 4f": 27, "Sn 5s": 23, "Ce 5d": 4, "Sn 5p": 1, "the rest": 3}, "states_at_the_fermi_level_per_eV_per_atom_of_its_element": {"Ce 5d": 0.26, "Ce 4f": 1.83, "Sn 5s": 0.76, "Sn 5p": 0.017, "Se 4p": 0.47}}, "structure": {"cell": {"a": 7.378, "b": 12.775, "c": 7.881, "beta": 108.14}, "sites": [["K", "2a", 0, 0, 0], ["K", "4g", 0, 0.3299, 0], ["Ce", "2d", 0, 0.5, 0.5], ["Sn", "4h", 0, 0.1662, 0.5], ["Se", "4i", 0.2414, 0, 0.7073], ["Se", "8j", 0.2325, 0.3361, 0.7064]], "relaxed_in": "r²SCAN+rVV10", "starting_structure": "a calculated one from the Alexandria database"}, "ground_state": {"method": "r²SCAN+rVV10", "program": "our DFT code", "energy_above_hull_meV_per_atom": 56, "magnetic_order": "none"}, "notes_on_the_results": {"notes": ["Part of Ce 5d lies far down, among the s bands, which pull its lower mark down to −12.1 eV, and can pull its centre too, which comes out at −3.48 eV, so neither is given as a value.", "Part of Sn 5p lies far down, among the s bands, which pull its lower mark down to −12.5 eV, and can pull its centre too, which comes out at −4.35 eV, so neither is given as a value.", "Energies are from the Fermi level, and states are counted down to −12 eV, or −17 for K 3p, Ce 5d, Sn 5s, Sn 5p and Se 4p. A shell may have gaps between its marks, so its centre is a mean and needn't be a level. Weight in a distant band can pull a mark far out, and the centre too.", "Within 1.5 eV of the Fermi level the density of states, per eV and atom and averaged over about 0.1 eV, is highest (2.99) at +0.65 eV. It stays above half of that from +0.48 to +0.83 eV. Within 1.5 eV of the Fermi level it is lowest (0.000) at the upper end of that range."]}, "run_times": {"this_property": ["Our DFT code, r²SCAN+rVV10 single point with density of states (12 atoms, 180 k-points, 1,089-point k-mesh for the density of states): 90 s on 16 vCPUs (Intel Xeon)."]}}